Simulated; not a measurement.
{"formula": "CuGaS2", "space_group": "I-42d", "property": "relaxed structure and ground state", "method": {"name": "r²SCAN0", "program": "dft", "in_general": "The crystal is relaxed with density functional theory in a plane-wave PAW code, using r²SCAN0, a hybrid of r²SCAN with a quarter of exact exchange, with spin. DFT starts from a learned potential's guess (PET-MAD or PET-OMat) where that lies near the starting structure, and from the starting structure too where the guess goes far. A few collinear magnetic orders are tried wherever a moment survives, and the relaxation keeps the starting symmetry unless such an order lowers it. All this is at 0 K, for perfectly ordered crystals, without zero-point energy, spin–orbit coupling, a Hubbard U or long-range dispersion forces. Here r²SCAN relaxes each crystal first and searches its magnetic orders. r²SCAN0 then relaxes it again on a coarser k-mesh, and its energy is corrected to the usual mesh by the change that r²SCAN shows between the two. In HSE06, where we tested it, that leaves an error of about 2 meV per atom in an insulator, and up to 20 in a metal. Where both functionals give a crystal no moments and a gap of over 0.15 eV, and r²SCAN shows that the coarser mesh displaces its structure, that is corrected in the same way."}, "structure": {"cell": {"a": 5.336, "c": 10.474}, "sites": [["Cu", "4a", 0, 0, 0], ["Ga", "4b", 0, 0, 0.5], ["S", "8d", 0.2563, 0.25, 0.125]], "relaxed_in": "r²SCAN0", "starting_structure": "a measured one from the Crystallography Open Database", "before_relaxation": {"space_group": "I-42d", "cell": {"a": 5.347, "c": 10.474}, "sites": [["Cu", "4a", 0, 0, 0], ["Ga", "4b", 0, 0, 0.5], ["S", "8d", 0.2538, 0.25, 0.125]]}}, "values": {"volume_Å3_per_atom": 18.64, "density_g_per_cm3": 4.4, "formation_energy_eV_per_atom": -0.83, "band_gap_eV": 3.23, "least_direct_gap_eV": 3.23, "magnetic_order": "none"}, "measured": ["Measured at an unlisted temperature: a = 5.347 Å and c = 10.474 Å (Abrahams and Bernstein, The Journal of Chemical Physics, 1973; COD 9009886). The relaxed volume is 0.4% smaller. In the measured cell, the relaxed fractional coordinates put every atom within 0.02 Å of its measured place."], "notes_on_the_results": {"notes": ["Relaxed CuGaS₂: space group I-42d, 8 atoms in the primitive cell, 18.64 Å³ per atom, 4.40 g/cm³", "Neighbours: Cu has 4 S at 2.32 Å [CuS₄ tetrahedron]. Ga has 4 S at 2.28 Å [GaS₄ tetrahedron]. S has 2 Ga at 2.28 Å and 2 Cu at 2.32 Å. The shortest Cu–Cu distance is 3.74 Å, Cu–Ga 3.74 Å and Ga–Ga 3.74 Å.", "Formation energy: −0.830 eV per atom, from fcc Cu (space group Fm-3m), α-Ga (space group Cmce) and orthorhombic S₈ (space group Fddd).", "Magnetism: no moments.", "r²SCAN had relaxed the crystal to 18.59 Å³ per atom.", "Band gap (r²SCAN0): 3.23 eV, direct, at Γ. On this structure r²SCAN's gap is 1.34 eV, and direct."]}, "run_times": {"this_calculation": ["r²SCAN single point, 4 runs (8 atoms): from 5 s (245 k-points) to 11 s (75 k-points, spin-polarised) on 4 vCPUs, summing to 28 s.", "r²SCAN relaxation (8 atoms, 75 k-points, 4 steps): 11 s on 4 vCPUs (Intel Xeon 6975P-C).", "r²SCAN0 relaxation (8 atoms, 32 k-points, 4 steps): 75 s on 16 vCPUs (Intel Xeon).", "r²SCAN single point with band energies, 2 runs (8 atoms, 75 k-points): 4 s (bands at 3 k-points) and 10 s (bands at 61 k-points) on 4 vCPUs (Intel Xeon).", "r²SCAN0 single point (8 atoms, 5×5×5 k-mesh): 53 s on 16 vCPUs (AMD EPYC).", "Together these used 38 vCPU-minutes."]}}